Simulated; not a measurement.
{"property": "how strain changes a point defect's energies", "host": "B2 RuAl", "formula": "RuAl", "defect": "W on a site of Al", "symbol": "W_Al", "method": "Plane-wave PAW DFT, in a supercell of 128 sites with 6×6×6 k-points, Methfessel–Paxton smearing of 0.2 eV and the defect's own symmetry, at 0 K and without vibrations, dispersion or spin–orbit coupling. It started on that site and was rattled and relaxed, and no other site was searched. PBEsol relaxed the atoms to 0.005 eV/Å without strain, and to 0.01 at each strain of the series. r²SCAN and RPBE each moved the atoms again, without strain. Each method has its own lattice and elastic constants, and its cutoff's middle is 390 eV in PBEsol, 450 eV in r²SCAN and 390 eV in RPBE. Each relaxed cell was searched for lower electronic states of that symmetry. A strained one starts from the unstrained structure and magnetic order, so another form may come lower under strain. Dipoles come from the stress less the perfect supercell's, averaged over the defect's own symmetry.", "known_error": "On about 4×4×4 k-points the main method (PBEsol, or RPBE in Fe, Co and Ni) missed 63 measured volumes of solutes and vacancies in elemental metals by just over 25% of their mean size on average, with every clear sign right, which narrowly fails a mark that was set beforehand. It was worst in iron and for both vacancies that were checked, whose contractions came out about twice the measured ones. No compound was checked. The series' departures from straight lines depend on the k-mesh, and are unsure.", "definitions": "Strain and stress are positive in tension. The conventional cell's a lies along x and its b in the plane of x and y, and tensors are listed as xx, yy, zz, yz, xz and xy. The elastic dipole is minus the formation energy's slope in the strain, with the atoms' chemical potentials fixed. The relaxation volume is that energy's slope in the pressure, where 1 Å³ is 6.24 meV/GPa. It's the crystal's change of volume at a fixed number of sites. An atom's listed neighbours are only its nearest, and may leave out bonds that are over about a tenth longer. Under biaxial strain the crystal is a film on the named plane with a free face, and under uniaxial stress a bar along the named direction with free sides, both by linear elasticity.", "notes": [], "host_crystal": {"space_group": "Pm-3m", "a_b_c_Å": {"PBEsol": [2.976, 2.976, 2.976], "r²SCAN": [2.983, 2.983, 2.983], "RPBE": [3.021, 3.021, 3.021]}, "volume_per_atom_Å3": {"PBEsol": 13.18, "r²SCAN": 13.27, "RPBE": 13.79}, "bulk_modulus_GPa": {"PBEsol": 219, "r²SCAN": 221, "RPBE": 194}, "elastic_constants_in_PBEsol_GPa": {"C11": 337, "C12": 160, "C44": 136}}, "structure_in_PBEsol": {"point_group_within_0.04_Å": "m-3m", "in_words": "One W has 8 Ru at 2.59 Å, and lies on a site of Al, which in the perfect crystal has 8 neighbours at a mean 2.58 Å.", "nearest_atoms_Å": ["W 0.00 0.00 0.00", "Ru -1.50 -1.50 -1.50", "Ru -1.50 -1.50 1.50", "Ru 1.50 -1.50 -1.50", "Ru 1.50 -1.50 1.50", "Ru -1.50 1.50 -1.50", "Ru 1.50 1.50 -1.50", "Ru -1.50 1.50 1.50", "Ru 1.50 1.50 1.50"]}, "Bader_charges_and_volumes_in_PBEsol": "W +0.81 e and 13.3 Å³; the perfect host's Al +1.95 e and 5.3 Å³; the perfect host's Ru -1.95 e and 21.1 Å³", "elastic_dipole_eV": {"PBEsol": [4.3, 4.3, 4.3, 0.0, 0.0, 0.0], "r²SCAN": [4.7, 4.7, 4.7, 0.0, 0.0, 0.0], "RPBE": [3.7, 3.7, 3.7, 0.0, 0.0, 0.0]}, "relaxation_volume_Å3": {"PBEsol": 3.1, "r²SCAN": 3.4, "RPBE": 3.1}, "slopes_of_the_formation_energy": {"meV_per_%_of_biaxial_strain": {"(0 0 1)": {"PBEsol": -45, "r²SCAN": -50, "RPBE": -39}}, "meV_per_%_of_strain_under_uniaxial_stress": {"[1 0 0]": {"PBEsol": -15, "r²SCAN": -17, "RPBE": -13}}}, "agreement_of_the_methods": "Each of the defect's volumes and slopes has 3 methods. Of the 3 that aren't close to zero, they agree on every sign, and their range is a median 22% of the largest size.", "series_in_PBEsol": {"hydrostatic_pressure": {"volume_change_%": [-1.5, 0.0, 1.5], "pressure_GPa": [3.41, 0.0, -3.17], "defect": {"change_in_formation_energy_meV": [68, 0, -60], "mean_distance_from_W_to_its_8_nearest_Ru_Å": [2.579, 2.589, 2.6]}}, "biaxial_strain_on_(0 0 1)": {"strain_%": [-2.0, -1.0, 0.0, 1.0, 2.0], "stress_GPa": [-7.35, -3.56, 0.0, 3.35, 6.53], "volume_change_per_unit_strain": 1.05, "defect": {"change_in_formation_energy_meV": [117, 52, 0, -37, -58], "mean_distance_from_W_to_its_8_nearest_Ru_Å": [2.575, 2.582, 2.589, 2.596, 2.603]}}, "uniaxial_stress_along_[1 0 0]": {"strain_%": [-1.0, 0.0, 1.0], "stress_GPa": [-2.4, 0.0, 2.28], "volume_change_per_unit_strain": 0.36, "defect": {"change_in_formation_energy_meV": [18, 0, -13], "mean_distance_from_W_to_its_8_nearest_Ru_Å": [2.587, 2.589, 2.591]}}}, "run_times": ["PBEsol relaxation, in the DFT code (128 atoms): 37 s on 32 vCPUs (AMD EPYC).", "PBEsol relaxation and search for lower states of the perfect supercell, in the DFT code (128 atoms): 69 s on 32 vCPUs (AMD EPYC).", "PBEsol relaxation and search for lower states, in the DFT code (128 atoms): 303 s on 32 vCPUs (AMD EPYC).", "PBEsol relaxations and searches for lower states under strain of the perfect supercell, in the DFT code, 3 runs (128 atoms): 167 to 805 s each on 32 vCPUs (AMD EPYC).", "PBEsol relaxations and searches for lower states under strain, in the DFT code, 3 runs (128 atoms): 733 to 1,696 s each on 32 vCPUs (AMD EPYC, Intel Xeon).", "r²SCAN relaxation and search for lower states of the perfect supercell, in the DFT code (128 atoms): 114 s on 32 vCPUs (AMD EPYC).", "r²SCAN relaxation and search for lower states, in the DFT code (128 atoms): 480 s on 32 vCPUs (AMD EPYC).", "RPBE relaxation and search for lower states of the perfect supercell, in the DFT code (128 atoms): 80 s on 32 vCPUs (AMD EPYC).", "RPBE relaxation and search for lower states, in the DFT code (128 atoms): 289 s on 32 vCPUs (AMD EPYC)."]}